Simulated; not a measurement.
{"formula": "PaIBr2", "space_group": "Imm2", "property": "magnetic ground state among collinear orders", "method": {"name": "r²SCAN+rVV10", "program": "dft", "known_error": "On compounds of Ce, Yb and the actinides in our tests, it told rightly whether a magnet has a net moment or is an antiferromagnet in 29 of 41, and gave moments to 30 of 43 that have no magnetic order. Its competing phases and elements may have used any of our builds. Put on one zero, their energies agreed within 0.13 meV per atom in nine of ten, but about one magnetic run in fifty ended in another state."}, "notes": ["The moments are spins alone, and a site's is that within a sphere whose radius is about 0.4 of its atom's shortest bond.", "The values with spin–orbit coupling rest on a further run, with no atom moved and the spins started along c. All the others leave it out.", "Few compounds of Pa have been made, so a missing competing phase is likelier than usual.", "A partly filled 5f shell has several states in r²SCAN, and a calculation can end in one that is up to 0.1 eV per atom above the lowest, with another gap and another ranking of the magnetic orders.", "The moments on protactinium are the spins alone, without the orbital moment, which opposes the spin and is usually as large or larger. The real moments on protactinium, and their order, may be quite different, or they may vanish.", "r²SCAN puts the filled 5f levels of protactinium too high and the empty ones too low, so the real gap may be much wider than r²SCAN's, as it was by 1.5 to 2 eV in our tests of three dioxides.", "With spin–orbit coupling a gap in r²SCAN+rVV10 is usually too narrow, so it needn't be nearer the real one than the gap without."], "caution": "Some of these results are doubtful; see the notes after them.", "structure": {"cell": {"a": 3.816, "b": 10.902, "c": 6.985}, "sites": [["Pa", "2a", 0, 0, 0], ["I", "2b", 0, 0.5, 0.1503], ["Br", "4d", 0, 0.3228, 0.6553]], "relaxed_in": "r²SCAN+rVV10", "starting_structure": "a calculated one from the Alexandria database"}, "values": {"magnetic_order": "antiferromagnetic", "kind_of_order_is_decided_in_this_method": true, "net_moment_μB_per_formula_unit": 0.0, "site_moments_μB": {"Pa": [1.54, -1.54]}, "with_spin_orbit": {"sizes_of_spin_moments_μB": {"Pa": 1.45}}, "without_it_on_the_same_k_points": {"sizes_of_spin_moments_μB": {"Pa": 1.54}}}, "ground_state": {"method": "r²SCAN+rVV10", "program": "dft", "energy_above_hull_meV_per_atom": 64}, "notes_on_the_results": {"notes": ["By their coarse meshes of k-points, the list's energies can be several meV off.", "Spins are parallel out to 3.82 Å, and opposed in all of the Pa–Pa pairs at 6.75 Å and in none at 6.98 Å. The spins form alternating (010) layers, 5.5 Å apart.", "This is the lowest state found from 12 collinear starts. The list's distances and energies, per Pa, are from rougher runs with fewer k-points, on the structure relaxed from parallel spins. With the two compared states relaxed and with the full k-points, this state lies 4.5 meV per Pa below parallel spins. The list leaves out further states, from +237 up."]}}